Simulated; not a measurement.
{"formula": "NdCr2B6", "space_group": "Immm", "property": "Bader charges", "method": {"name": "r²SCAN, with Bader's analysis of the density", "program": "our DFT code", "known_error": "In our tests on ten compounds of lanthanides with 4f in the core, our DFT code's charge on the lanthanide was 0.03 to 0.08 e higher than VASP's, and no other element's differed by more."}, "notes": ["Sites are numbered by element in the order of the structure's list, and are given only where an element's atoms differ by 0.05 e or more.", "A Bader charge is not an oxidation state: in a salt it's usually smaller, and in an alloy it also counts how the atoms share the space.", "Our own script averages the atoms' charges, and gives any maximum of the density on a bond between two like atoms of a non-metal or metalloid to those atoms.", "Electrons between the atoms, as in an electride, count as an atom's unless the density has a maximum there.", "The remaining notes are on the crystal's structure and ground state.", "Nd is calculated as trivalent, with its 4f electrons held in the core, so their moment and levels are left out. Its PAW file is pslibrary's, regenerated with an added f projector that was set by agreement with VASP.", "r²SCAN puts the magnetic metals Cr, Fe and Co too low in energy beside many of their compounds, so one that has been made can seem unstable, most of all where that element is among its competing phases.", "r²SCAN can give a metal moments that are too large, or that the real one lacks, and can choose the wrong order."], "values": {"mean_charges_e": {"Nd": 1.54, "Cr": 0.96, "B": -0.58}, "charges_of_unlike_sites_e": {"B1": -0.63, "B2": -0.55}, "mean_basin_volumes_Å3": {"Nd": 16.4, "Cr": 8.7, "B": 8.6}}, "structure": {"cell": {"a": 3.117, "b": 6.612, "c": 8.316}, "sites": [["Nd", "2a", 0, 0, 0], ["Cr", "4j", 0.5, 0, 0.3453], ["B", "4h", 0, 0.1383, 0.5], ["B", "8l", 0, 0.2344, 0.3024]], "relaxed_in": "r²SCAN", "starting_structure": "a calculated one from the Materials Project"}, "ground_state": {"method": "r²SCAN", "program": "our DFT code", "energy_above_hull_meV_per_atom": 21, "magnetic_order_without_4f_moments": "antiferromagnetic"}, "run_times": {"this_property": ["Our DFT code, r²SCAN single point with Bader charges (18 atoms, 504 k-points, spin-polarised): 53 s on 16 vCPUs (AMD EPYC)."]}}